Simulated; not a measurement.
{"subject": "Diffusion of one Ge adatom on Ag(111)", "series": ["Adatoms on Ag(111), in which the adatom changes", "Ge adatoms on metals' close-packed faces, in which the substrate's metal changes"], "substrate": "The cell has Ag₆₄ and one adatom, in 11.53 × 11.53 Å at 60°, and is 22.6 Å high. It was cut from the fcc crystal (a = 4.077 Å in r²SCAN+rVV10), with close-packed rows along x, and its lowest 32 atoms are held. The clean slab was relaxed in each semilocal method, also from one random shake, which found nothing lower by over 0.02 eV. No other reconstruction was tried, whatever the real face does.", "method": {"r²SCAN+rVV10": "Plane-wave PAW in the DFT code, with a cutoff of 450 eV (the middle of a smooth one), 3 × 3 k-points centred on Γ, Gaussian smearing of 0.15 eV extrapolated to zero, and a dipole correction. Sites and saddles were run without spin, unless a test of each found a lower magnetic state. Each site and saddle is converged to 0.03 eV/Å on DFT's own forces, and each saddle's DFT curvature along its path is negative or nearly zero, unless a doubt says otherwise. Forces had an SCF tolerance of 1e-6 eV an atom, which is looser than the default. Each energy had the default, and the program's search for lower electronic states.", "PBEsol": "Converged in the same way at its own lattice constant (-0.6%), with a cutoff of 420 eV. Its points began at r²SCAN+rVV10's, and it had no search of its own for other sites or paths.", "RPBE": "Converged in the same way at its own lattice constant (+3.3%), with a cutoff of 420 eV. Its points began at r²SCAN+rVV10's, and it had no search of its own for other sites or paths.", "search": "The learned potential PET-MAD-S v1.6.0, corrected to this case's 22 r²SCAN+rVV10 points, proposed the structures. From 6 unlike places it found 2 sites and traced 2 paths between sites, and 4 exchanges with one surface atom, of which DFT followed the lowest if it came within about 0.6 eV of the hops. Every energy here is DFT's, but which sites a saddle joins, and the stability of each point in other directions, rest on that corrected potential.", "left_out": "The energies have no zero-point or thermal part, and no spin–orbit coupling. The cell is neutral, and the surface has no defects but those named."}, "known_errors": ["Against 87 measured barriers on flat faces, mostly of metals, r²SCAN+rVV10's median error is 26% (0.08 eV), more often too high than too low, which misses our mark of 20%. Between cases that share an adatom or a substrate and differ by over 0.1 eV, it has the right order in 169 of 186 pairs, with a mean error of 47% of the mean difference. The measurements have errors too, and those of different laboratories sometimes differ severalfold. On the 67 that all three have, the median errors are 25% in r²SCAN+rVV10, 26% in PBEsol and 19% in RPBE.", "Against 26 measured adsorption energies of metal atoms, nearly all on metals, r²SCAN+rVV10's median error is 26% (0.53 eV; always guessing the measured median gives 15%), and it binds too strongly in 21. That misses our mark of 10%.", "A harder search from other starts, begun on another potential, was made for 24 random cases of this sort. It changed none of 31 barriers by over 0.03 eV, and 2 more had a value in only one of the searches. Rearranged structures are only met by chance, and it met one over 0.1 eV below the usual search's lowest in 1 of those cases. In one its lowest site was 1.6 eV (20%) higher.", "In 15 random cases on flat metals, two more layers with a finer k-mesh and more vacuum changed barriers by a mean of 0.01 eV (2% of their mean size) and at most 0.03 eV, and adsorption energies by a mean of 0.04 eV (1% or less of their mean size) and at most 0.14 eV. In 1 case the larger cell gave no barrier. In one more the two cells' lowest sites were unlike structures, 2.8 eV apart.", "In 11 random cases on flat metals, a wider cell changed barriers by a mean of 0.01 eV (3% of their mean size) and at most 0.07 eV, and adsorption energies by a mean of 0.04 eV (1% of their mean size) and at most 0.11 eV. In one more the two cells' lowest sites were unlike structures, 1.1 eV apart."], "meanings": "An adsorption energy is from the clean slab and the free atom, and is negative where the atom binds. A barrier for hopping is the highest saddle on the lowest route that was found from the adatom's lowest site to a copy of it, less that site's energy. A structure counts as rearranged, and not as a site, if an atom of the slab has left its place, or if the adatom lies over 2 Å below where it would touch the slab from above (by covalent radii). In an exchange the adatom takes a surface atom's place, and that atom becomes the adatom. Its barrier also counts from the lowest site.", "energies_eV": {"barrier for hopping, in the easiest direction": {"r²SCAN+rVV10": 0.078, "PBEsol": 0.09, "RPBE": 0.055}, "barrier for exchange with a surface atom": {"r²SCAN+rVV10": 0.756, "PBEsol": 0.816, "RPBE": 0.472}, "adsorption energy": {"r²SCAN+rVV10": -3.025, "PBEsol": -3.325, "RPBE": -2.376}}, "agreement_between_methods": ["The barrier for hopping spans 0.035 eV among these 3 methods, or 47% of their mean size.", "The adsorption energy spans 0.949 eV among these 3 methods, or 33% of their mean size.", "Of the easiest hop and exchange, the easiest hop is lower in r²SCAN+rVV10, PBEsol and RPBE.", "They agree on the sign of each energy that more than one of them gives."], "rates_per_second": {"about": "At 25, 100, 250 and 400 °C, for crossing one copy of that saddle from the site that its barrier counts from, by transition-state theory with no tunnelling or recrossing. Every method takes r²SCAN+rVV10's prefactors, which treat the adatom alone, on a held slab, as a quantum harmonic oscillator. The prefactors haven't been checked against measurements, and an error of 0.1 eV in a barrier changes a rate 49-fold at 25 °C and 5.6-fold at 400 °C.", "hopping, in the easiest direction": {"prefactor": "1.9e12, 1.9e12, 1.9e12, 1.9e12 (from vibrations of 2.6, 2.6 and 4.8 THz at the site, and 3.5 and 4.8 THz across the saddle)", "note": "The barrier is under 3 kT from 25 °C in RPBE, and from 100 °C in r²SCAN+rVV10 and PBEsol. The motion is then no longer by separate hops, and the rate is only a scale.", "r²SCAN+rVV10": "9.2e10, 1.7e11, 3.4e11, 5.0e11", "PBEsol": "5.7e10, 1.2e11, 2.6e11, 4.0e11", "RPBE": "2.2e11, 3.4e11, 5.6e11, 7.4e11", "fastest_over_slowest": "3.9, 3, 2.2, 1.8"}, "exchange with a surface atom": {"prefactor": "1.9e12, 1.9e12, 1.9e12, 1.9e12 (assumed to be that for hopping in the easiest direction, so these rates may be tenfold off or more)", "r²SCAN+rVV10": "3.2e-1, 1.2e2, 9.9e4, 4.2e6", "PBEsol": "3.1e-2, 1.8e1, 2.6e4, 1.5e6", "RPBE": "2.0e4, 8.0e5, 5.4e7, 5.6e8", "fastest_over_slowest": "6.5e5, 4.4e4, 2.1e3, 3.8e2"}}, "routes_in_r²SCAN+rVV10": {"barrier for hopping, in the easiest direction": "Routes of this height span the whole plane. On the corrected potential one of them has 2 moves, of 1.7 and 1.7 Å, and advances by (1.4, -2.5) Å.", "barrier for exchange with a surface atom": "On the corrected potential the Ag atom that is pushed out ends 2.6 Å from where the adatom was."}, "sites_and_saddles_in_r²SCAN+rVV10": {"lowest site": {"place": "an fcc hollow (above no atom of the second layer)", "nearest_neighbours_A": "3 Ag at 2.55", "height_over_the_clean_slab's_outermost_atom_A": 1.88, "most_displaced_atom_of_the_slab": "Ag, by 0.08 Å", "adatom's_Bader_charge_e": 0.18, "adatom's_Hirshfeld_moment_muB": 0.0, "change_in_the_work_function_eV": 0.08, "atoms_around_the_adatom_A": "Ge 0.00 0.00 0.00; Ag 1.50 -0.87 -1.87; Ag -1.51 -0.87 -1.87; Ag 0.00 1.74 -1.87; Ag 0.00 -3.31 -1.85; Ag 2.87 1.66 -1.85; Ag -2.87 1.66 -1.85"}, "saddle of the hop": {"energy_over_the_lowest_site_eV": 0.078, "place": "0.2 Å from a bridge", "nearest_neighbours_A": "2 Ag at 2.50, 1 Ag at 2.82", "height_over_the_clean_slab's_outermost_atom_A": 1.87, "most_displaced_atom_of_the_slab": "Ag, by 0.16 Å", "adatom's_Bader_charge_e": 0.17, "adatom's_Hirshfeld_moment_muB": 0.0, "change_in_the_work_function_eV": 0.07, "adatom's_rough_share_of_the_motion_along_the_path": 0.93, "atoms_around_the_adatom_A": "Ge 0.00 0.00 0.00; Ag 1.60 0.21 -1.91; Ag -1.60 0.21 -1.91; Ag 0.00 -2.22 -1.73; Ag 0.00 2.61 -1.77; Ag -2.90 -2.30 -1.87; Ag 2.90 -2.30 -1.87"}, "saddle of the exchange": {"energy_over_the_lowest_site_eV": 0.756, "nearest_neighbours_A": "1 Ag at 2.41, 2 Ag at 2.51", "height_over_the_clean_slab's_outermost_atom_A": 1.58, "most_displaced_atom_of_the_slab": "Ag, by 1.88 Å, with its neighbours 1 Ge at 2.41, 1 Ag at 2.67, 1 Ag at 2.68 Å", "adatom's_Bader_charge_e": 0.19, "adatom's_Hirshfeld_moment_muB": 0.0, "change_in_the_work_function_eV": -0.04, "adatom's_rough_share_of_the_motion_along_the_path": 0.41, "atoms_around_the_adatom_A": "Ge 0.00 0.00 0.00; Ag -2.10 -1.18 -0.03; Ag 1.79 -0.67 -1.62; Ag 0.30 1.90 -1.62; Ag 0.15 -2.99 -1.49; Ag -2.53 1.64 -1.49; Ag 3.19 1.86 -1.60; Ag 0.24 -1.48 -3.89; Ag -1.17 0.97 -3.89"}, "end of the exchange": {"nearest_neighbours_A": "1 Ag at 2.53, 2 Ag at 2.73, 1 Ag at 2.74, 1 Ag at 2.84, 1 Ag at 2.85, 1 Ag at 2.86, 1 Ag at 2.87", "height_over_the_clean_slab's_outermost_atom_A": -0.08, "most_displaced_atom_of_the_slab": "Ag, by 2.34 Å, with its neighbours 1 Ge at 2.53, 1 Ag at 2.72, 1 Ag at 2.73 Å", "place": "in the place of the atom that it pushed out", "adatom's_Bader_charge_e": 0.01, "adatom's_Hirshfeld_moment_muB": 0.0, "change_in_the_work_function_eV": -0.35, "atoms_around_the_adatom_A": "Ge 0.00 0.00 0.00; Ag -1.35 0.75 2.00; Ag 2.72 0.09 0.09; Ag 1.27 -2.42 0.08; Ag 1.28 -0.75 -2.30; Ag -0.19 1.74 -2.24; Ag -1.61 -0.72 -2.24; Ag 1.23 2.58 0.10; Ag -1.63 -2.37 0.11; Ag -1.66 2.65 0.07; Ag -3.15 0.10 0.06; Ag 2.70 1.76 -2.26; Ag -0.18 -3.24 -2.26"}, "other site 1": {"energy_over_the_lowest_site_eV": 0.058, "place": "an hcp hollow (above an atom of the second layer)", "nearest_neighbours_A": "3 Ag at 2.55", "height_over_the_clean_slab's_outermost_atom_A": 1.9, "most_displaced_atom_of_the_slab": "Ag, by 0.08 Å", "adatom's_Bader_charge_e": 0.19, "adatom's_Hirshfeld_moment_muB": 0.0, "change_in_the_work_function_eV": 0.08, "atoms_around_the_adatom_A": "Ge 0.00 0.00 0.00; Ag 1.50 0.87 -1.87; Ag 0.00 -1.74 -1.87; Ag -1.51 0.87 -1.87; Ag 2.87 -1.66 -1.88; Ag 0.00 3.32 -1.88; Ag -2.87 -1.66 -1.88"}}, "clean_surface": {"work_function_eV": {"r²SCAN+rVV10": 4.53, "PBEsol": 4.61, "RPBE": 4.25}, "top_layer's_d_band_centre_from_the_Fermi_level_eV": {"r²SCAN+rVV10": {"Ag": -4.45}}}, "free_atom": {"moment_muB": {"r²SCAN+rVV10": 2.0, "PBEsol": 2.0, "RPBE": 2.0}}, "run_times": ["r²SCAN+rVV10 relaxation of a bulk metal in the DFT code (1 atoms): 8 s on 8 vCPUs (AMD EPYC).", "r²SCAN+rVV10 relaxation of a clean slab (64 atoms): 305 s on 16 vCPUs (AMD EPYC).", "search for sites and paths on the learned potential PET-MAD-S v1.6.0 (65 atoms): 316 s on 8 vCPUs (AMD EPYC).", "r²SCAN+rVV10 single points that steer the search in the DFT code, 3 runs (65 atoms): 127 to 155 s each on 16 vCPUs (AMD EPYC, Intel Xeon).", "search for sites and paths on the learned potential PET-MAD-S v1.6.0, corrected to the DFT points so far, 5 runs (65 atoms): 141 to 484 s each on 8 vCPUs (AMD EPYC, Intel Xeon).", "r²SCAN+rVV10 points that settle a minimum, and its search for lower states, in the DFT code, 4 runs (65 atoms): 335 to 527 s each on 16 vCPUs (AMD EPYC, Intel Xeon).", "r²SCAN+rVV10 points that settle a saddle, and its search for lower states, in the DFT code, 3 runs (65 atoms): 394 to 496 s each on 16 vCPUs (AMD EPYC).", "r²SCAN+rVV10 single point of a clean slab, with the search for lower states, in the DFT code (64 atoms): 282 s on 16 vCPUs (AMD EPYC).", "r²SCAN+rVV10 states of a free atom in the DFT code (1 atoms): 199 s on 8 vCPUs (Intel Xeon).", "r²SCAN+rVV10 single points for the adatom's vibrations in the DFT code, 2 runs (65 atoms): 491 to 715 s each on 16 vCPUs (AMD EPYC 9755, Intel Xeon).", "PBEsol relaxation of a bulk metal in the DFT code (1 atoms): 8 s on 8 vCPUs (AMD EPYC).", "PBEsol relaxation of a clean slab, 2 runs (64 atoms): 17 to 150 s each on 16 vCPUs (AMD EPYC).", "PBEsol single point of a clean slab, with the search for lower states, in the DFT code (64 atoms): 175 s on 16 vCPUs (AMD EPYC).", "PBEsol states of a free atom in the DFT code (1 atoms): 44 s on 8 vCPUs (Intel Xeon).", "PBEsol points that settle a minimum, and its search for lower states, in the DFT code, 2 runs (65 atoms): 199 to 255 s each on 16 vCPUs (AMD EPYC, Intel Xeon).", "PBEsol points that settle a saddle, and its search for lower states, in the DFT code, 2 runs (65 atoms): 193 to 466 s each on 16 vCPUs (AMD EPYC, Intel Xeon).", "RPBE relaxation of a bulk metal in the DFT code (1 atoms): 8 s on 8 vCPUs (AMD EPYC).", "RPBE relaxation of a clean slab, 2 runs (64 atoms): 17 to 169 s each on 16 vCPUs (AMD EPYC).", "RPBE single point of a clean slab, with the search for lower states, in the DFT code (64 atoms): 179 s on 16 vCPUs (AMD EPYC).", "RPBE states of a free atom in the DFT code (1 atoms): 73 s on 8 vCPUs (AMD EPYC 9755).", "RPBE points that settle a minimum, and its search for lower states, in the DFT code, 2 runs (65 atoms): 246 to 465 s each on 16 vCPUs (AMD EPYC, Intel Xeon).", "RPBE points that settle a saddle, and its search for lower states, in the DFT code, 2 runs (65 atoms): 363 to 389 s each on 16 vCPUs (Intel Xeon)."]}